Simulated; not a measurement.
{"formula": "MoO2Br2", "space_group": "Cc", "property": "Seebeck coefficient against doping and temperature", "of": {"carriers": "electrons"}, "method": {"name": "Boltzmann equation at a constant relaxation time, on HSE06's bands with spin–orbit coupling, as our own script fitted them to its levels and r²SCAN's", "program": "The DFT code and BoltzTraP2 26.3.1", "known_error": "In our only tests with gaps over 1 eV in r²SCAN, on three oxides and TiCoSb, whose gaps reach 2.2 eV, it fell short of all 14 measured coefficients, typically by a third."}, "notes": ["Each mass is that of one parabolic band with as many electrons and the same conductivity or Seebeck coefficient.", "While one sign of carrier conducts, the coefficient depends on how the relaxation time changes with energy, and not on its length. The second set of values has scattering in proportion to the density of states, which in doped crystals missed measurements by more, nearly always falling short, and sometimes had the wrong sign.", "Doping only moves the Fermi level in the static crystal's bands, which is crude at 10²¹ per cm³. Phonon drag and polarons are left out, and whether the crystal can be so doped or so heated isn't calculated.", "The remaining notes are on the crystal's structure and ground state.", "The gap in r²SCAN+rVV10 is typically 20 to 30% too narrow, by our tests."], "caution": "Some of these results are doubtful; see the notes after them.", "structure": {"cell": {"a": 15.43, "b": 3.91, "c": 7.65, "beta": 104.21}, "sites": [["Mo", "4a", 0, 0.0686, 0], ["O", "4a", 0, 0.0111, 0.7742], ["O", "4a", 0, 0.4927, 0.5197], ["Br", "4a", 0.1611, 0.0198, 0.6227], ["Br", "4a", 0.3389, 0.4805, 0.9632]], "relaxed_in": "r²SCAN+rVV10", "starting_structure": "a calculated one from the Materials Project"}, "values": {"net_doping_per_cm3": [1e+18, 1e+19, 1e+20, 1e+21], "seebeck_coefficient_microvolt_per_K": {"300 K": [-574, -376, -179, -59], "600 K": [-667, -469, -275, -134], "900 K": [-750, -552, -357, -190]}, "seebeck_coefficient_with_scattering_by_density_of_states_microvolt_per_K": {"300 K": [-559, -361, -163, 50], "600 K": [-613, -415, -216, -27], "900 K": [-667, -469, -271, -89]}, "seebeck_coefficient_by_axis_microvolt_per_K": {"best conducting": {"300 K": [-570, -371, -173, -61], "600 K": [-662, -464, -271, -133], "900 K": [-743, -545, -350, -183]}, "second": {"300 K": [-587, -388, -192, -46], "600 K": [-672, -474, -279, -127], "900 K": [-758, -560, -365, -200]}, "third": {"300 K": [null, null, null, -192], "600 K": [null, null, null, -238], "900 K": [-864, -665, -466, -256]}}, "conductivity_over_relaxation_time_1e18_per_ohm_m_s": {"300 K": [0.027, 0.27, 2.6, 14], "600 K": [0.02, 0.2, 1.9, 13], "900 K": [0.014, 0.14, 1.4, 12]}, "conductivity_over_relaxation_time_by_axis_1e18_per_ohm_m_s": {"best conducting": {"300 K": [0.059, 0.59, 5.7, 28], "600 K": [0.042, 0.42, 4.0, 27], "900 K": [0.03, 0.3, 2.9, 24]}, "second": {"300 K": [0.021, 0.21, 2.1, 13], "600 K": [0.017, 0.16, 1.6, 11], "900 K": [0.012, 0.12, 1.2, 10]}, "third": {"300 K": [null, null, null, 0.96], "600 K": [null, null, null, 1.1], "900 K": [0.00093, 0.0093, 0.095, 1.1]}}, "undoped_seebeck_coefficient_microvolt_per_K": {"900 K": -10}, "undoped_seebeck_coefficient_with_scattering_by_density_of_states_microvolt_per_K": {"900 K": -205}, "undoped_seebeck_coefficient_by_axis_microvolt_per_K": {"best conducting": {"900 K": -126}, "second": {"900 K": -454}, "third": {"900 K": 1104}}, "undoped_conductivity_over_relaxation_time_1e18_per_ohm_m_s": {"900 K": 4.5e-05}, "undoped_conductivity_over_relaxation_time_by_axis_1e18_per_ohm_m_s": {"best conducting": {"900 K": 8.6e-05}, "second": {"900 K": 2.9e-05}, "third": {"900 K": 2e-05}}, "undoped_carriers_of_each_sign_per_cm3": {"900 K": 1600000000000000.0}, "fermi_level_above_the_conduction_band_bottom_eV": {"300 K": [-0.12, -0.05, 0.02, 0.15], "600 K": [-0.29, -0.17, -0.04, 0.11], "900 K": [-0.5, -0.32, -0.14, 0.07]}, "conductivity_mass_in_electron_masses": {"300 K": [1.0, 1.1, 1.1, 2.0], "600 K": [1.4, 1.4, 1.5, 2.2], "900 K": [2.0, 2.0, 2.0, 2.4]}, "seebeck_mass_in_electron_masses": {"300 K": [1.9, 1.9, 1.7, 2.0], "600 K": [1.9, 1.9, 1.9, 2.6], "900 K": [2.4, 2.4, 2.5, 2.9]}, "highest_power_factor_over_relaxation_time_1e10_W_per_m_K2_s": {"300 K": 8.3, "600 K": 23, "900 K": 42}, "doping_at_that_power_factor_per_cm3": {"300 K": 1e+20, "600 K": 1e+21, "900 K": 1e+21}, "seebeck_coefficient_at_that_power_factor_microvolt_per_K": {"300 K": -175, "600 K": -134, "900 K": -190}, "gap_of_these_bands_eV": 1.98}, "ground_state": {"method": "r²SCAN+rVV10", "program": "dft", "energy_above_hull_meV_per_atom": 0, "magnetic_order": "none"}, "notes_on_the_results": {"notes": ["The bands are r²SCAN's, corrected by a fit to HSE06's own levels at 45 k-points. Near the edges the fit misses a point that is left out of it by about 2 meV, on average.", "The bands have a gap of 1.98 eV, against a gap of 1.40 eV in r²SCAN with spin–orbit coupling.", "Within 0.3 eV of their bottom, the conduction bands have minima at the zone-boundary point k = (1, 0, 0) (one valley), at a point near k = (0.01, 0.07, 0) (one valley, in one spin–orbit branch, 0.15 eV higher), at Γ (one valley, in one spin–orbit branch, 0.17 eV higher) and at the zone-boundary point k = (1, 0, 0) (one valley, in one spin–orbit branch, 0.17 eV higher). Here k is in the reciprocal axes of the conventional cell. Valleys with a barrier of under 15 meV between them count as one. Where the coupling parts the spins, a valley that is named for a point may lie beside it. Where two bands cross, the interpolation can make the crossing look like a valley.", "The sums count the calculated bands' states within 1.2 eV of the band edges, with BoltzTraP2's limit on the Fermi function's argument (fd._FD_XMAX) set to 60. For the second set, our script finds the mean squared velocity at each energy in bins of 0.005 meV, on up to eight randomly shifted k-meshes.", "BoltzTraP2 interpolated the bands from 406 k-points that symmetry leaves distinct, and misses further points near the edges by about 3 meV. As a check, the sums were repeated with those further points in the interpolation, with other random shifts. That changes the given tables of Seebeck coefficients and conductivities by 10% or less, with a coefficient's size taken as at least 86 μV/K and at most 500. Any that it changes by over 10%, or doesn't give, is null, as is an axis's coefficient wherever its conductivity is. So is any mass or power factor that rests on one, or itself changes by over 10%, or whose best doping isn't settled. The values along an axis are null wherever it conducts under 2% as well as the best, since the fit's errors of a few meV can exceed the bands' own dispersion along it.", "The undoped values hang on the gap, and the coefficient above all on the assumption that electrons and holes have the same relaxation time. At 900 K they hold only for a perfect crystal, since a real one's defects can outnumber so few carriers. At 300 and 600 K so few carriers cross the gap that they aren't given.", "The values without an axis are for grains of all orientations side by side. In so low a symmetry the axes are the conductivity's principal ones, which are found anew at each doping and temperature. It can conduct under 5% as well along the third as it does at best, so the coefficient there is of little use.", "The highest power factor is sought among the dopings of 10¹⁷ to 10²¹ per cm³ that give the coefficient the carriers' own sign, and leave the Fermi level within 0.5 eV of the gap. At 600 and 900 K it is still rising at one of those limits."]}, "run_times": {"this_property": ["r²SCAN single point, 2 runs (10 atoms): 7 s (36 k-points) and 16 s (160 k-points) on 4 vCPUs (AMD EPYC).", "r²SCAN single point with band energies (10 atoms, 36 k-points, bands at 109 k-points): 9 s on 16 vCPUs (AMD EPYC).", "r²SCAN single point with band energies (10 atoms, 36 k-points, bands at 32 k-points): 14 s on 4 vCPUs (AMD EPYC).", "r²SCAN+SOC single point with band energies, 7 runs (10 atoms, 36 k-points): from 10 s (bands at 9 k-points) to 29 s (bands at 100 k-points) on 16 vCPUs (AMD EPYC), summing to 2.1 min.", "Gaussian-process model of a hybrid's correction to the bands, 3 runs: 3 to 5 s each on 4 vCPUs (AMD EPYC), summing to 12 s.", "HSE06+SOC single point with band energies, 2 runs (10 atoms, 25 k-points, light settings): 2.0 min (bands at 16 k-points) and 2.2 min (bands at 20 k-points) on 16 vCPUs (AMD EPYC).", "BoltzTraP2, band interpolation and Boltzmann transport, 2 runs (10 atoms, 24 bands): 57 s (438 irreducible k-points) and 64 s (406 irreducible k-points) on 4 vCPUs (AMD EPYC).", "BoltzTraP2, band interpolation and search for valleys (10 atoms, 24 bands, 406 irreducible k-points): 4 s on 4 vCPUs (AMD EPYC).", "Together these used 1.9 vCPU-hours."]}}